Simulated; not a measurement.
{"formula": "LaY2As3", "space_group": "P-3m1", "property": "optical response and colour of a metal", "method": {"name": "r²SCAN+rVV10", "program": "dft", "known_error": "In our tests on 21 metals, its reflectance near 633 nm missed the measured one by 4 percentage points in the median, but by 19 to 28 in copper, TiN and AuAl₂, and in an earlier test by 38 in VN."}, "notes": ["The spectrum is that of independent particles, without local fields or spin–orbit coupling. The free electrons' damping isn't calculated, but taken as 0.1 eV. The transitions between bands are smeared by 0.1 eV, and their lifetimes, which would smooth peaks and dips, are left out.", "A reflectance is a flat surface's at normal incidence, and the colour is that of its mirror reflection in daylight. They and ε are means over polarisations. The film is free-standing and has that mean ε, and the sunlight is AM1.5G. The sphere is far smaller than the wavelength, and a value for a range is a mean over photon energy.", "r²SCAN+rVV10 misplaces the f levels of La, so the transitions from or to them are unreliable."], "caution": "Some of these results are doubtful; see the notes after them.", "values": {"unscreened_plasma_energy_of_free_electrons_eV": null, "polarisation_of_plasmon_and_onset": "none, as they are those of the mean ε", "lowest_plasmon_eV": null, "interband_onset_eV": null, "reflectance_percent": {"450 nm": 34, "550 nm": 34, "633 nm": 36, "650 nm": 36}, "permittivity_at_633_nm": {"ε1": 8.4, "ε2": 9.7}, "interband_ε2": {"0.5 eV": 0.35, "0.75 eV": 4.7, "1 eV": 10, "1.25 eV": 10, "1.5 eV": 11, "2 eV": 9.6, "3 eV": 9.2, "5 eV": 9.6}, "colour_CIELAB": {"L*": 65, "a*": 2, "b*": 0, "C*": 2}, "sunlight_absorbed_by_an_opaque_piece_percent": 63, "daylight_through_a_10_nm_film_percent": 42, "width_of_hyperbolic_range_eV": 0.0, "absorption_of_a_small_sphere_in_water_um2_per_um3": {"400 to 700 nm": 11, "700 to 1350 nm": 4.3}, "mean_interband_ε2_from_800_to_2500_nm": 7.7}, "structure": {"cell": {"a": 4.193, "c": 10.272}, "sites": [["La", "1a", 0, 0, 0], ["Y", "2d", "1/3", "2/3", 0.3397], ["As", "1b", 0, 0, 0.5], ["As", "2d", "1/3", "2/3", 0.8212]], "relaxed_in": "r²SCAN+rVV10", "starting_structure": "a calculated one from the Open Quantum Materials Database"}, "ground_state": {"method": "r²SCAN+rVV10", "program": "dft", "energy_above_hull_meV_per_atom": 13, "magnetic_order": "none"}, "notes_on_the_results": {"notes": ["In this method it is a semimetal, whose few free carriers depend on how the Fermi level is smeared. Their plasma energy comes out about 1.4 eV, which is too rough to count as a value, and the plasmon gets none either.", "Up to 8 eV, the mean ε₂ of the transitions between bands has local peaks of 11 at 1.6 eV and 10 at 4.3 eV. It is already over 1 at 0.3 eV, the lowest energy that is looked at, so no onset is given. But it falls under 1 higher up. Counting only energies below 5 eV, it stays there longest from 0.36 eV, and that stretch ends at 0.61 eV.", "The absorption of a small sphere of it in water has no strong, clear peak between 0.5 and 5 eV, but rises to 44 μm² per μm³ by 5 eV. The sphere's plasmon needs ε₁ near −3.5 and a small ε₂.", "From 5.91 eV to 5.97 eV, ε₁ is negative for one polarisation and positive for another. But to count as hyperbolic it has to be larger in size than ε₂ in both, and no such range is 0.05 eV wide. Within that stretch it comes nearest at 5.94 eV, where ε is −0.15 + 8.4i across c and 0.14 + 8.6i along c."]}, "run_times": {"this_property": ["r²SCAN+rVV10 single point with independent-particle optics (6 atoms, 540 k-points, 106 bands, k·p interpolation between the k-points): 58 s on 4 vCPUs (AMD EPYC)."]}}